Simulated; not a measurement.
{"formula": "TbInO3", "space_group": "P6_3cm", "property": "relaxed structure and ground state", "method": {"name": "vdW-DF2", "program": "VASP 6.6.1", "in_general": "The crystal is relaxed with density functional theory in VASP, a plane-wave PAW code, using vdW-DF2, a nonlocal van der Waals functional, with spin. DFT starts from a learned potential's guess (PET-MAD or PET-OMat) where that lies near the starting structure, and from the starting structure too where the guess goes far. A few collinear magnetic orders are tried wherever a moment survives, and the relaxation keeps the starting symmetry unless such an order lowers it. All this is at 0 K, for perfectly ordered crystals, without zero-point energy, spin–orbit coupling or a Hubbard U. VASP gives the energies, forces and stresses, and our own optimiser moves the atoms and the cell, with the stress corrected for the finite cutoff.", "caveats": ["Holding 4f in the core can leave false steps in formation energy against La and Lu, which keep it in the valence. We haven't measured them in vdW-DF2. A frozen 4f shell overstates the lanthanides' contraction. In our r²SCAN tests against measured cells, insulators' volumes were typically 2% too large with Pr or Nd and 1 to 2% too small with Dy to Tm, against 0.5% too large with Y, La or Lu.", "Tb's filled 4f level can really lie above the anions' bands, and narrow the gap greatly. Tb₂O₃'s measured optical gap is 3.8 eV (quoted by Gillen et al., arXiv:1208.0503), while in our test HSE06 gave 5.1 with that shell frozen.", "Our PAW files hold the 4f electrons of Tb in the core, as those of a trivalent ion, so its 4f moments and levels are left out unless a method treats that shell by name."]}, "notes": ["Tb is calculated as trivalent, with its 4f electrons held in the core, so their moment and levels are left out."], "structure": {"cell": {"a": 6.478, "c": 12.6}, "sites": [["Tb", "2a", 0, 0, 0], ["Tb", "4b", "1/3", "2/3", 0.0358], ["In", "6c", 0.3336, 0, 0.2701], ["O", "2a", 0, 0, 0.3033], ["O", "4b", "1/3", "2/3", 0.2402], ["O", "6c", 0.3055, 0, 0.0988], ["O", "6c", 0.363, 0, 0.4394]], "relaxed_in": "vdW-DF2", "starting_structure": "a measured one from the Crystallography Open Database", "before_relaxation": {"space_group": "P6_3cm", "cell": {"a": 6.309, "c": 12.307}, "sites": [["Tb", "2a", 0, 0, 0], ["Tb", "4b", "1/3", "2/3", 0.0321], ["In", "6c", 0.334, 0, 0.2688], ["O", "2a", 0, 0, 0.3], ["O", "4b", "1/3", "2/3", 0.246], ["O", "6c", 0.317, 0, 0.1001], ["O", "6c", 0.3654, 0, 0.4367]]}}, "values": {"volume_Å3_per_atom": 15.26, "density_g_per_cm3": 7.0, "formation_energy_eV_per_atom": -2.822, "band_gap_eV": 1.82, "least_direct_gap_eV": 1.92, "magnetic_order_without_4f_moments": "none"}, "measured": ["Measured at an unlisted temperature: a = 6.309 Å and c = 12.307 Å (Min et al., Crystals, 2023; COD 1568586). The relaxed volume is 7.9% larger. In the measured cell, the relaxed fractional coordinates put every atom within 0.08 Å of its measured place."], "notes_on_the_results": {"notes": ["Relaxed TbInO₃: space group P6_3cm, 30 atoms in the primitive cell, 15.26 Å³ per atom, 7.00 g/cm³", "Neighbours: Tb1 and Tb2 have 7 O at 2.34 to 2.57 Å. In has 5 O at 2.14 to 2.20 Å [InO₅ trigonal bipyramid]. O1 and O2 have 3 In at 2.19 to 2.20 Å and 1 Tb at 2.48 to 2.57 Å. O3 and O4 have 1 In at 2.14 to 2.17 Å and 3 Tb at 2.34 to 2.47 Å. The shortest Tb–In distance is 3.61 Å, In–In 3.74 Å and Tb–Tb 3.74 Å.", "Formation energy: −2.822 eV per atom, from hcp Tb (space group P6_3/mmc), tetragonal In (space group I4/mmm) and O₂ molecules.", "Holding 4f in the core can leave false steps in formation energy against La and Lu, which keep it in the valence. We haven't measured them in vdW-DF2. A frozen 4f shell overstates the lanthanides' contraction. In our r²SCAN tests against measured cells, insulators' volumes were typically 2% too large with Pr or Nd and 1 to 2% too small with Dy to Tm, against 0.5% too large with Y, La or Lu. Tb's filled 4f level can really lie above the anions' bands, and narrow the gap greatly. Tb₂O₃'s measured optical gap is 3.8 eV (quoted by Gillen et al., arXiv:1208.0503), while in our test HSE06 gave 5.1 with that shell frozen.", "Magnetism: no moments survive from a start with parallel spins. Tb's 4f moment is left out, since its 4f electrons are held in the core.", "Band gap (vdW-DF2): 1.82 eV, indirect, from a point near k = (0.38, 0, 0) to Γ. The least direct gap is 1.92 eV, at Γ. Here k is in the reciprocal axes of the conventional cell."]}, "run_times": {"this_calculation": ["The learned potential PET-OMat, first guess at the structure, which DFT may not use (30 atoms): 9 s on 4 vCPUs (AMD EPYC).", "VASP, vdW-DF2 single point, 2 runs (30 atoms): 1.9 min (18 k-points, spin-polarised, light settings) and 3.7 min (75 k-points) on 32 vCPUs (AMD EPYC).", "The learned potential PET-OMat, finite-difference Hessian to precondition DFT's relaxation (30 atoms): 14 s on 4 vCPUs (AMD EPYC).", "VASP, vdW-DF2 relaxation (30 atoms, 18 k-points, 3 steps): 7.7 min on 32 vCPUs (AMD EPYC).", "VASP, vdW-DF2 single point with band energies (30 atoms, 32 k-points, bands at 53 k-points): 12 min on 32 vCPUs (AMD EPYC).", "Together these used 13 vCPU-hours."]}}